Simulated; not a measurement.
{"formula": "Nd4Ni3O10", "space_group": "P2_1/c", "property": "magnetic ground state among collinear orders", "method": {"name": "r²SCAN+U (U = 2.4 eV on Ni)", "program": "our DFT code", "known_error": "On oxides and halides with a U in our tests, it told rightly whether a magnet has a net moment or is an antiferromagnet in 158 of 184, missed measured ordered moments by 0.3 μB on average, and gave an order to 10 of 11 that really have none. Its competing phases and elements may have used any of our builds. Put on one zero, their energies agreed within 0.13 meV per atom in nine of ten, but about one magnetic run in fifty ended in another state."}, "notes": ["The moments are spins alone, and a site's is that within a sphere whose radius is about 0.4 of its atom's shortest bond.", "A label such as Ni1 counts that element's sites, in the structure's order.", "The polarisation is averaged over about 0.1 eV.", "A measured crystal that otherwise matches it is reported with a distortion to a lower symmetry, which the calculated one lacks.", "Nd is calculated as trivalent, with its 4f electrons held in the core, so their moment and levels are left out. Its PAW file is pslibrary's, regenerated with an added f projector that was set by agreement with VASP."], "caution": "Some of these results are doubtful; see the notes after them.", "values": {"magnetic_order_without_4f_moments": "ferromagnetic", "kind_of_order_is_decided_in_this_method": false, "net_moment_without_4f_moments_μB_per_formula_unit": 4.0, "magnetisation_without_4f_moments_T": 0.23, "site_moments_without_4f_moments_μB": {"Ni1": 1.16, "Ni2": 1.41, "O1": -0.04, "O2": -0.03, "O5": 0.04}, "spin_polarisation_at_fermi_level_percent_without_4f_moments": 100, "whole_band_gap_of_the_insulating_spin_eV": 2.92, "list_of_orders": [{"order": "parallel spins", "energy_meV_per_magnetic_atom": 0}, {"order": "spins opposed in none of the Ni2–Ni2 pairs at 3.81 Å, none of the Ni1–Ni1 pairs at 3.84 Å, none of the Ni1–Ni2 pairs at 3.84 Å and all of the Ni2–Ni2 pairs at 6.63 Å", "energy_meV_per_magnetic_atom": 0.1}, {"order": "spins opposed in none of the Ni2–Ni2 pairs at 3.81 Å, none of the Ni1–Ni1 pairs at 3.84 Å, 1/4 of the Ni1–Ni2 pairs at 3.84 Å and half of the Ni2–Ni2 pairs at 6.63 Å", "energy_meV_per_magnetic_atom": 11.3}, {"order": "spins opposed in all of the Ni2–Ni2 pairs at 3.81 Å, all of the Ni1–Ni1 pairs at 3.84 Å, all of the Ni1–Ni2 pairs at 3.84 Å and all of the Ni2–Ni2 pairs at 6.63 Å", "energy_meV_per_magnetic_atom": 249}]}, "structure": {"cell": {"a": 14.046, "b": 5.478, "c": 5.377, "beta": 101.57}, "sites": [["Nd", "4e", 0.1371, 0.5052, 0.0335], ["Nd", "4e", 0.3987, 0.5145, 0.2022], ["Ni", "2a", 0, 0, 0], ["Ni", "4e", 0.2792, 0.0035, 0.1321], ["O", "4e", 0.023, 0.7135, 0.224], ["O", "4e", 0.1358, 0.0752, 0.0772], ["O", "4e", 0.2631, 0.7404, 0.3642], ["O", "4e", 0.2997, 0.2417, 0.4012], ["O", "4e", 0.4343, 0.555, 0.7092]], "relaxed_in": "r²SCAN+U (U = 2.4 eV on Ni)", "starting_structure": "a measured one from the Crystallography Open Database"}, "ground_state": {"method": "r²SCAN+U", "program": "our DFT code", "energy_above_hull_meV_per_atom": 3}, "notes_on_the_results": {"notes": ["By their coarse meshes of k-points, the list's energies can be several meV off.", "The crystal's relaxation began in space group P2_1/c with 68 atoms in the primitive cell, and ended within 0.03 Å of a smaller cell in that group.", "The magnetic order is undecided, since the lowest states are too close to rank with confidence. One of them has opposed spins and no net moment, and the values are for another. The pairs that O bridges at over 140° are Ni–O–Ni at 3.81 to 3.87 Å (155 to 166°).", "This is the lowest state found from 42 collinear starts. The list's distances and energies, per Ni, are from rougher runs with fewer k-points, on the structure relaxed from parallel spins. With the two compared states relaxed and with the full k-points, the best other state lies 0.1 meV per Ni higher. The list leaves out further states, from +23 up.", "The electrons with a U may settle in several states, and this is the lowest that a search found in this cell.", "It is a half-metal, with its gap in the minority spin.", "The crystal comes out as a metal with its U, which suits insulators: a U favours moments, and an order of charges or orbitals that would open a gap can be missed."]}}